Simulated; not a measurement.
{"formula": "Sm2Mo4O15", "space_group": "P-1", "property": "relaxed structure and formation energy", "method": {"name": "r²SCAN", "program": "our DFT code", "known_error": "On compounds of trivalent lanthanides with 4f in the core in our tests, it missed measured volumes by 1.5% and five formation enthalpies by 0.1 eV per atom on average. Its competing phases and elements may have used any of our builds. Put on one zero, their energies agreed within 0.13 meV per atom in nine of ten, but about one magnetic run in fifty ended in another state."}, "notes": ["A learned potential took the relaxation's first steps, and DFT finished it. No distortion of lower symmetry was looked for, except any that an order of spins or orbitals brings, so the crystal may be unstable against one.", "The hull is built from a list of measured and predicted phases of these elements, in the same method. Most of those were relaxed by a learned potential and then loosely by DFT, which in a few left the potential's cell as it was.", "A label such as Sm1 counts that element's sites, in the structure's order.", "The formation energy is relative to rhombohedral Sm, bcc Mo and O₂ molecules.", "Our list of phases has no other structure of this formula, so none was compared.", "Sm is calculated as trivalent, with its 4f electrons held in the core, so their moment and levels are left out. Its PAW file is pslibrary's, regenerated with an added f projector that was set by agreement with VASP.", "Holding 4f in the core leaves false steps in formation energy from one lanthanide to the next. In our tests against measurement, and relative to La₂O₃, the sesquioxides in plain r²SCAN are bound too weakly by 0.4 eV for each Pr, 0.25 for Nd and 0.1 for Sm, and too strongly by up to 0.1 for Tb to Er and 0.2 for Tm. Gd's and Lu's, with 4f in the valence, are 0.15 and 0.2 too weak on that scale. The steps are smaller in alloys. The energy above the hull mostly cancels these steps. A frozen 4f shell overstates the lanthanides' contraction. In our r²SCAN tests against measured cells, insulators' volumes were typically 2% too large with Pr or Nd and 1 to 2% too small with Dy to Tm, against 0.5% too large with Y, La or Lu. Sm's empty 4f level may really lie below the conduction band, and narrow the gap.", "The gap in r²SCAN is usually too narrow, unless a real 4f level lies inside it."], "values": {"formation_energy_eV_per_atom": -2.6, "energy_above_hull_meV_per_atom": 0, "band_gap_eV": 2.85, "gap_is_direct": false, "least_direct_gap_eV": 2.87, "density_g_per_cm3": 4.74, "volume_Å3_per_atom": 15.43, "magnetic_order_without_4f_moments": "none", "dimensions_of_bonding": 3, "is_polar": false, "nearest_neighbours_Å": {"Mo–O": 1.72, "Sm–O": 2.31}, "neighbours": {"Sm1 and Sm3": "8 O at 2.31 to 2.69 Å", "Sm2": "8 O at 2.33 to 2.56 Å [1 more O at 3.45 Å]", "Mo1, Mo2, Mo4 and Mo5": "4 O at 1.75 to 1.80 Å [MoO₄ tetrahedron, angles 107 to 113°]", "Mo3": "6 O at 1.72 to 2.20 Å [MoO₆ octahedron, uneven bonds, angles 78 to 102°]", "Mo6": "5 O (4 at 1.75 to 1.85 and 1 at 2.26 Å)", "O1": "2 Mo at 1.86 Å (180° apart)", "O2, O3, O19, O22 and O23": "1 Mo at 1.77 to 1.82 Å and 2 Sm at 2.39 to 2.69 Å", "O4, O5, O6, O7, O8, O10, O11, O12, O14, O16, O17, O18 and O21": "1 Mo at 1.72 to 1.76 Å and 1 Sm at 2.31 to 2.45 Å", "O9, O13 and O15": "2 Mo (1 at 1.75 to 1.80 and 1 at 2.02 to 2.20 Å) (145 to 146° apart)", "O20": "2 Mo at 1.85 and 2.26 Å and 1 Sm at 2.43 Å"}, "shortest_distances_of_other_pairs_Å": {"Mo–Mo": 3.31, "Sm–Sm": 3.48, "Sm–Mo": 3.58}, "lowest_mixture_of_other_formulas": [{"formula": "Sm2Mo3O12", "space_group": "C2/c", "share_of_atoms": 0.809, "formation_energy_eV_per_atom": -2.724, "structure_is_from": "the Materials Project"}, {"formula": "MoO3", "space_group": "P2_1/c", "share_of_atoms": 0.191, "formation_energy_eV_per_atom": -2.069, "structure_is_from": "the Materials Project"}], "energy_above_that_mixture_meV_per_atom": 0}, "measured": ["Measured at an unlisted temperature: a = 9.408 Å, b = 10.958 Å, c = 11.523 Å, α = 104.22°, β = 109.60° and γ = 109.00° (Naruke and Yamase, Journal of Solid State Chemistry 173, 407, 2003; COD 1535935). The relaxed volume is 0.2% larger. In the measured cell, the relaxed fractional coordinates put every atom within 0.04 Å of its measured place.", "Measured: volume 15.40 Å³/atom (diffraction)."], "structure": {"cell": {"a": 9.405, "b": 10.972, "c": 11.519, "alpha": 104.34, "beta": 109.47, "gamma": 108.92}, "sites": [["Sm", "2i", 0.2152, 0.5566, 0.5902], ["Sm", "2i", 0.2346, 0.7228, 0.1749], ["Sm", "2i", 0.3351, 0.1593, 0.7985], ["Mo", "2i", 0.0662, 0.3682, 0.2031], ["Mo", "2i", 0.0853, 0.8109, 0.447], ["Mo", "2i", 0.0895, 0.0328, 0.1818], ["Mo", "2i", 0.267, 0.4818, 0.9202], ["Mo", "2i", 0.4156, 0.2766, 0.5188], ["Mo", "2i", 0.4739, 0.0655, 0.1327], ["O", "1a", 0, 0, 0], ["O", "2i", 0.0296, 0.4339, 0.3419], ["O", "2i", 0.0343, 0.6596, 0.4878], ["O", "2i", 0.055, 0.4215, 0.8888], ["O", "2i", 0.0923, 0.0035, 0.8005], ["O", "2i", 0.1029, 0.1999, 0.6667], ["O", "2i", 0.1095, 0.8799, 0.1673], ["O", "2i", 0.119, 0.7126, 0.948], ["O", "2i", 0.1477, 0.245, 0.225], ["O", "2i", 0.1876, 0.9643, 0.5929], ["O", "2i", 0.2187, 0.509, 0.1998], ["O", "2i", 0.2259, 0.8078, 0.378], ["O", "2i", 0.2468, 0.1187, 0.3804], ["O", "2i", 0.2893, 0.5154, 0.784], ["O", "2i", 0.326, 0.1115, 0.1662], ["O", "2i", 0.3344, 0.3547, 0.9466], ["O", "2i", 0.3349, 0.7872, 0.7547], ["O", "2i", 0.3415, 0.4023, 0.548], ["O", "2i", 0.3844, 0.6437, 0.066], ["O", "2i", 0.4111, 0.0565, 0.9596], ["O", "2i", 0.4167, 0.6645, 0.5205], ["O", "2i", 0.452, 0.9261, 0.1944], ["O", "2i", 0.4744, 0.234, 0.6612]], "relaxed_in": "r²SCAN", "before_relaxation": {"source": "a measured one from the Crystallography Open Database", "space_group": "P-1", "cell": {"a": 9.408, "b": 10.958, "c": 11.523, "alpha": 104.22, "beta": 109.6, "gamma": 109}, "sites": [["Sm", "2i", 0.2165, 0.5565, 0.5905], ["Sm", "2i", 0.2347, 0.7223, 0.175], ["Sm", "2i", 0.3357, 0.1593, 0.7988], ["Mo", "2i", 0.0671, 0.3673, 0.2031], ["Mo", "2i", 0.0855, 0.8114, 0.4475], ["Mo", "2i", 0.0895, 0.033, 0.1817], ["Mo", "2i", 0.2671, 0.4814, 0.9206], ["Mo", "2i", 0.4154, 0.2763, 0.5188], ["Mo", "2i", 0.472, 0.0659, 0.1326], ["O", "1a", 0, 0, 0], ["O", "2i", 0.0309, 0.4329, 0.3417], ["O", "2i", 0.0347, 0.6599, 0.487], ["O", "2i", 0.0555, 0.4214, 0.8884], ["O", "2i", 0.0894, 0.0007, 0.8], ["O", "2i", 0.1024, 0.1979, 0.6643], ["O", "2i", 0.1074, 0.8793, 0.1672], ["O", "2i", 0.1189, 0.7155, 0.9485], ["O", "2i", 0.1509, 0.2459, 0.2258], ["O", "2i", 0.1895, 0.9635, 0.5941], ["O", "2i", 0.2195, 0.5089, 0.199], ["O", "2i", 0.2239, 0.8072, 0.3776], ["O", "2i", 0.2473, 0.1176, 0.381], ["O", "2i", 0.2888, 0.5137, 0.785], ["O", "2i", 0.3264, 0.1129, 0.168], ["O", "2i", 0.3325, 0.3531, 0.947], ["O", "2i", 0.3352, 0.787, 0.7564], ["O", "2i", 0.342, 0.4016, 0.5487], ["O", "2i", 0.384, 0.6447, 0.0658], ["O", "2i", 0.4068, 0.0541, 0.9592], ["O", "2i", 0.4177, 0.6646, 0.5204], ["O", "2i", 0.4498, 0.9246, 0.1921], ["O", "2i", 0.474, 0.2331, 0.6611]]}}, "notes_on_the_results": {"notes": ["Through their 8 O, Sm1 and Sm2 each share a face with 1 Sm, and corners with 8 Mo. Through its 8 O, Sm3 shares a face with 1 Sm, an edge with 1 Mo, and corners with 7 Mo. Through its 4 to 6 O, each Mo shares edges with 0 to 1 Sm and 0 to 1 Mo, and corners with 2 to 5 Sm and 0 to 4 Mo (Mo–O–Mo 145 to 180°).", "The MoO₃ in the mixture lies 28 meV per atom below a measured form, which is in space group Pnma (COD 9014987).", "The relaxed crystal is itself among the listed phases, one from the Materials Project, and the Materials Project or the COD lists a sample in its space group.", "No moments survive from a start with parallel spins.", "The band gap is indirect, from the zone-boundary point k = (0.5, 0, −0.5) to the zone-boundary point k = (0.5, −0.5, 0). The least direct gap lies at the zone-boundary point k = (0.5, −0.5, 0). Here k is in the reciprocal axes of the conventional cell."]}, "run_times": {"relaxation_and_ground_state": ["The learned potential PET-OMat, first guess at the structure, which DFT may not use (63 atoms): 20 s on 4 vCPUs (AMD EPYC).", "Our DFT code, r²SCAN single point, 2 runs (63 atoms): 30 s (12 k-points, spin-polarised) and 39 s (48 k-points) on 16 vCPUs (AMD EPYC).", "Our DFT code, r²SCAN relaxation (63 atoms, 12 k-points, 7 steps): 29 s on 16 vCPUs (AMD EPYC).", "Our DFT code, r²SCAN single point with band energies, 2 runs (63 atoms, 12 k-points): 34 s (bands at 37 k-points) and 34 s (bands at 29 k-points) on 16 vCPUs (AMD EPYC).", "Together these used 46 vCPU-minutes."]}}